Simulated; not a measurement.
{"formula": "Sc3Ir4P4", "space_group": "Immm", "property": "orbital make-up of the electronic states", "method": {"name": "r²SCAN, with Löwdin's projections of the states", "program": "our DFT code", "known_error": "In our tests on 61 crystals, our DFT code and VASP agreed within 0.05 eV on a centre and 1 point on a share nine times in ten, but another choice of orbitals often changes a share by 10 to 60% of itself, and typically moves a centre by 0.1 eV, or by 0.3 for an early metal's d and 0.7 for a metal's p."}, "notes": ["Our DFT code projects the states on free atoms' orbitals, made orthogonal by Löwdin's method, and our own script averages over energy, so counts and shares are approximate.", "A shell's centre is the mean energy of the middle 80% of its filled states, over all its element's atoms, and its marks are the means around their 10% and 90% points. Its count includes its share of the bonds, so a formally empty shell has one too.", "Energies are from the Fermi level, and states are counted down to −12 eV, or −17 for Sc 3d and P 3p. A shell may have gaps between its marks, so its centre is a mean and needn't be a level. Weight in a distant band can pull a mark far out, and the centre too.", "Densities of states are of both spins, and are converged to about 5%, except beside narrow peaks and in dips. Those at the Fermi level are averaged over about 0.1 eV, so beside a steep edge they take in its tail.", "The rest of the states lies in shells that aren't named, such as most elements' outer s, or in no orbital, as between the atoms. Most metals' empty p shells aren't projected on, so their neighbours' counts and shares take in part of that weight.", "The d shell of Sc is wide enough to take in part of the neighbours' states, so its weight in the filled states and at the Fermi level can be too high.", "These states are calculated without spin–orbit coupling, which would split Ir 5d."], "values": {"filled_shells": {"Sc 3d": {"electrons_per_atom": 2.0, "centre_eV": -2.86, "lower_mark_eV": -8.3, "upper_mark_eV": -0.4}, "Ir 5d": {"electrons_per_atom": 8.0, "centre_eV": -3.76, "lower_mark_eV": -6.7, "upper_mark_eV": -1.2}, "P 3p": {"electrons_per_atom": 3.6, "centre_eV": -5.44, "lower_mark_eV": -7.8, "upper_mark_eV": -1.7}}, "states_at_the_fermi_level_per_eV_per_atom": 0.32, "mean_states_per_eV_per_atom_in_ranges_from_the_fermi_level": {"−1.5 to 0 eV": 0.48, "−0.3 to 0 eV": 0.42, "0 to 0.3 eV": 0.26, "0 to 1.5 eV": 0.41}, "shares_at_the_fermi_level_percent": {"Ir 5d": 42, "Sc 3d": 31, "P 3p": 19, "the rest": 9}, "states_at_the_fermi_level_per_eV_per_atom_of_its_element": {"Sc 3d": 0.37, "Ir 5d": 0.37, "P 3p": 0.17}}, "structure": {"cell": {"a": 3.873, "b": 6.792, "c": 12.634}, "sites": [["Sc", "2a", 0, 0, 0], ["Sc", "4j", 0.5, 0, 0.3812], ["Ir", "8l", 0, 0.2939, 0.3277], ["P", "4h", 0, 0.194, 0.5], ["P", "4i", 0, 0, 0.2208]], "relaxed_in": "r²SCAN", "starting_structure": "a calculated one from the Alexandria database"}, "ground_state": {"method": "r²SCAN", "program": "our DFT code", "energy_above_hull_meV_per_atom": 75, "magnetic_order": "none"}, "notes_on_the_results": {"notes": ["Within 1.5 eV of the Fermi level the density of states, per eV and atom and averaged over about 0.1 eV, is highest (0.76) at the lower end of that range. Within 1.5 eV of the Fermi level it is lowest (0.25) at +0.20 eV."]}, "run_times": {"this_property": ["Our DFT code, r²SCAN single point with density of states (11 atoms, 10×10×10 k-mesh, 18×18×18 k-mesh for the density of states): 41 s on 16 vCPUs (AMD EPYC)."]}}